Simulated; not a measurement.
{"formula": "Tl4Cd3F10", "space_group": "I4/mmm", "property": "orbital make-up of the electronic states", "method": {"name": "r²SCAN, with Löwdin's projections of the states", "program": "our DFT code", "known_error": "In our tests on 61 crystals, our DFT code and VASP agreed within 0.05 eV on a centre and 1 point on a share nine times in ten, but another choice of orbitals often changes a share by 10 to 60% of itself, and typically moves a centre by 0.1 eV, or by 0.3 for an early metal's d and 0.7 for a metal's p."}, "notes": ["Our DFT code projects the states on free atoms' orbitals, made orthogonal by Löwdin's method, and our own script averages over energy, so counts and shares are approximate.", "A shell's centre is the mean energy of the middle 80% of its filled states, over all its element's atoms, and its marks are the means around their 10% and 90% points. Its count includes its share of the bonds, so a formally empty shell has one too.", "What a shell has below the lowest energy that is counted, as in the 2s bands of N, O and F, is left out, so its count can be short.", "In our tests against measurement (in arXiv:1505.05245 and arXiv:2007.11150), r²SCAN put the d states of Zn and Cd 1.6 to 3.2 eV too high.", "Energies are from the valence-band top, and states are counted down to −12 eV, or −17 for Tl 6s and Cd 4d. A shell may have gaps between its marks, so its centre is a mean and needn't be a level. Weight in a distant band can pull a mark far out, and the centre too.", "The shares of the highest filled and the lowest empty state are means over any states that are degenerate with them. Those within 0.3 eV can differ, since a flatter band nearby can outweigh that state.", "The rest of the states lies in shells that aren't named, such as most elements' outer s, or in no orbital, as between the atoms. Most metals' empty p shells aren't projected on, so their neighbours' counts and shares take in part of that weight.", "These states are calculated without spin–orbit coupling, which would split Tl 6p.", "The remaining notes are on the crystal's structure and ground state.", "Without spin–orbit coupling, the gap in r²SCAN of a halide of Tl or Pb is typically about 10% too narrow.", "With spin–orbit coupling a gap in r²SCAN is usually too narrow, so it needn't be nearer the real one than the gap without."], "values": {"filled_shells": {"Tl 6s": {"electrons_per_atom": 1.9, "centre_eV": -2.18, "lower_mark_eV": -4.0, "upper_mark_eV": -0.3}, "Tl 6p": {"electrons_per_atom": 0.4, "centre_eV": -2.57, "lower_mark_eV": -4.5, "upper_mark_eV": -1.5}, "Cd 4d": {"electrons_per_atom": 9.9, "centre_eV": -5.34, "lower_mark_eV": -6.2, "upper_mark_eV": -2.5}, "F 2p": {"electrons_per_atom": 5.7, "centre_eV": -2.23, "lower_mark_eV": -4.6, "upper_mark_eV": -0.9}}, "shares_within_0.3_eV_of_the_valence_band_top_percent": {"F 2p": 57, "Tl 6s": 33, "Cd 4d": 8, "Tl 6p": 1, "the rest": 1}, "shares_within_0.3_eV_of_the_conduction_band_bottom_percent": {"Tl 6p": 73, "F 2p": 9, "Tl 6s": 1, "the rest": 16}, "shares_of_the_highest_filled_state_percent": {"F 2p": 59, "Tl 6s": 31, "Cd 4d": 9, "Tl 6p": 1, "the rest": 1}, "shares_of_the_lowest_empty_state_percent": {"Tl 6p": 74, "F 2p": 9, "Tl 6s": 1, "Cd 4d": 1, "the rest": 16}}, "structure": {"cell": {"a": 4.41, "c": 31.188}, "sites": [["Tl", "4e", 0, 0, 0.2957], ["Tl", "4e", 0, 0, 0.4304], ["Cd", "2a", 0, 0, 0], ["Cd", "4e", 0, 0, 0.1418], ["F", "4c", 0, 0.5, 0], ["F", "4e", 0, 0, 0.0707], ["F", "4e", 0, 0, 0.2126], ["F", "8g", 0, 0.5, 0.1395]], "relaxed_in": "r²SCAN", "starting_structure": "a calculated one from the Alexandria database"}, "ground_state": {"method": "r²SCAN", "program": "our DFT code", "energy_above_hull_meV_per_atom": 15, "magnetic_order": "none"}, "run_times": {"this_property": ["Our DFT code, r²SCAN single point with density of states (17 atoms, 6×6×6 k-mesh, 13×13×13 k-mesh for the density of states): 50 s on 16 vCPUs (Intel Xeon)."]}}